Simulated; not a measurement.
{"formula": "MgPd2PtO6", "space_group": "Cmmm", "property": "phonon spectrum", "method": {"name": "harmonic phonons by finite displacements in r²SCAN", "program": "The DFT code for the forces and phonopy 4.13 for the interpolation, with our own scripts for the force constants and sums", "known_error": "In our tests on crystals that r²SCAN makes metals without moments, the entropy at 298 K was typically 2% from the measured one and at worst 13% too low (13 crystals), the highest optical frequency at Γ, without any longitudinal shift, typically 4% and at worst 14% (14), and the zone's boundary wasn't tested."}, "notes": ["The force constants are from frozen waves at 9 distinct wavevectors, on a superlattice that is at least 12 Å across.", "The electrons are smeared by 0.15 eV, which weakens any anomaly that comes from the Fermi surface.", "The sums over the modes are given whether or not the crystal survives to each temperature, and leave out anharmonicity, thermal expansion and the electrons' part.", "The k-points can move a metal's low modes far: in our tests a denser mesh raised one by half in one metal, and made a large imaginary one real in another.", "An instability that the Fermi surface causes between the calculated wavevectors could be missed, as could a weak one to a uniform strain.", "The Debye temperature is that of a Debye spectrum with the same mean frequency, and can lie far from the usual one, which rests on the sound waves.", "The dispersion's lines are in the reciprocal axes of the conventional cell, and run from Γ up to the wave that doubles the primitive cell. A point with * is interpolated, which is least sure for the lowest branches, and can make a real mode imaginary.", "Wavevectors q are in the reciprocal axes of the conventional cell. After ≡ comes the shortest equivalent one.", "The values leave out spin–orbit coupling."], "caution": "Some of these results are doubtful; see the notes after them.", "structure": {"cell": {"a": 7.094, "b": 9.887, "c": 3.153}, "sites": [["Mg", "2a", 0, 0, 0], ["Pd", "4f", 0.25, 0.25, 0.5], ["Pt", "2b", 0.5, 0, 0], ["O", "4j", 0, 0.149, 0.5], ["O", "8p", 0.2101, 0.3737, 0]], "relaxed_in": "r²SCAN", "starting_structure": "a calculated one from the Open Quantum Materials Database"}, "values": {"has_imaginary_modes": false, "highest_frequency_cm-1": 767, "optical_frequencies_at_gamma_cm-1": [143, 156, 158, 160, 188, 226, 247, 276, 281, 294, 316, 365, 403, 416, 479, 486, 498, 519, 527, 570, 588, 608, 620, 688, 699, 730, 732], "frequencies_at_zone_boundary_cm-1": {"q = (1, 0, 0) ≡ (0, 1, 0)": [54, 59, 119, 123, 143, 171, 182, 190, 191, 195, 233, 262, 350, 363, 376, 435, 438, 438, 449, 530, 541, 550, 552, 565, 570, 588, 661, 709, 719, 754], "q = (1/2, 1/2, 0)": [83, 94, 96, 108, 142, 149, 161, 176, 215, 223, 254, 266, 308, 352, 384, 392, 433, 448, 491, 492, 541, 544, 547, 585, 605, 614, 678, 698, 724, 746], "q = (1, 0, 1/2)": [97, 125, 160, 167, 192, 199, 205, 228, 274, 294, 310, 318, 322, 361, 387, 404, 460, 487, 495, 502, 523, 525, 530, 576, 584, 598, 635, 682, 716, 745], "q = (1/2, 1/2, 1/2)": [111, 130, 137, 164, 196, 197, 205, 229, 248, 299, 304, 312, 353, 376, 419, 419, 433, 465, 468, 494, 515, 518, 542, 554, 585, 608, 637, 656, 734, 752], "q = (0, 0, 1/2)": [125, 127, 150, 156, 167, 193, 208, 224, 272, 303, 304, 304, 363, 408, 410, 428, 441, 447, 472, 490, 500, 510, 522, 560, 580, 587, 625, 661, 730, 767]}, "dispersion_cm-1": {"(ζ, 0, 0)": {"ζ = 0": [0, 0, 0, 143, 155, 158, 160, 188, 226, 247, 276, 281, 294, 316, 365, 403, 416, 479, 486, 498, 519, 527, 570, 588, 608, 620, 688, 699, 730, 732], "ζ = 1/2*": [73, 77, 116, 121, 135, 136, 157, 183, 218, 246, 249, 255, 303, 351, 385, 404, 419, 459, 486, 496, 514, 544, 585, 587, 597, 603, 673, 712, 714, 747], "ζ = 1": [54, 59, 119, 123, 143, 171, 182, 190, 191, 195, 233, 262, 350, 363, 376, 435, 438, 438, 449, 530, 541, 550, 552, 565, 570, 588, 661, 709, 719, 754]}, "(0, ζ, 0)": {"ζ = 0": [0, 0, 0, 143, 155, 158, 160, 188, 226, 247, 276, 281, 294, 316, 365, 403, 416, 479, 486, 498, 519, 527, 570, 588, 608, 620, 688, 699, 730, 732], "ζ = 1/2*": [35, 57, 108, 130, 136, 152, 169, 176, 206, 225, 262, 272, 336, 354, 356, 395, 434, 452, 495, 501, 506, 555, 569, 586, 588, 598, 677, 696, 728, 745], "ζ = 1": [54, 59, 119, 123, 143, 171, 182, 190, 191, 195, 233, 262, 350, 363, 376, 435, 438, 438, 449, 530, 541, 550, 552, 565, 570, 588, 661, 709, 719, 754]}, "(0, 0, ζ)": {"ζ = 0": [0, 0, 0, 143, 155, 158, 160, 188, 226, 247, 276, 281, 294, 316, 365, 403, 416, 479, 486, 498, 519, 527, 570, 588, 608, 620, 688, 699, 730, 732], "ζ = 1/4": [69, 78, 105, 152, 169, 196, 214, 228, 229, 247, 267, 297, 335, 349, 388, 412, 447, 481, 483, 483, 509, 515, 554, 585, 599, 614, 660, 696, 711, 750], "ζ = 1/2": [125, 127, 150, 156, 167, 193, 208, 224, 272, 303, 304, 304, 363, 408, 410, 428, 441, 447, 472, 490, 500, 510, 522, 560, 580, 587, 625, 661, 730, 767]}}, "density_of_states": {"bin_width_cm-1": 40, "percent_of_modes": [0, 2, 5, 8, 7, 7, 7, 5, 4, 4, 7, 6, 8, 6, 8, 3, 3, 4, 5, 0]}, "mean_frequency_cm-1": 394, "mean_frequency_by_element_cm-1": {"Mg": 233, "Pd": 258, "Pt": 167, "O": 504}, "debye_temperature_of_the_mean_frequency_K": 756, "widest_gap_cm-1": 0, "zero_point_energy_meV_per_atom": 73.3, "vibrational_free_energy_meV_per_atom": {"50 K": 73, "100 K": 72, "200 K": 65, "298 K": 51, "600 K": -27, "1000 K": -185}, "vibrational_entropy_J_per_K_mol_atoms": {"50 K": 0.8, "100 K": 3.7, "200 K": 10.5, "298 K": 16.9, "600 K": 31.5, "1000 K": 43.6}, "isochoric_heat_capacity_J_per_K_mol_atoms": {"50 K": 2.1, "100 K": 6.5, "200 K": 13.8, "298 K": 18.2, "600 K": 22.8, "1000 K": 24.1}, "isochoric_specific_heat_at_298_K_J_per_g_K": 0.344, "mean_on_site_force_constant_N_per_m": {"Mg": 88, "Pd": 535, "Pt": 497, "O": 261}, "rms_displacement_along_one_axis_at_298_K_Å": {"Mg": 0.094, "Pd": 0.053, "Pt": 0.054, "O": 0.069}, "rms_displacement_along_one_axis_at_0_K_Å": {"Mg": 0.058, "Pd": 0.028, "Pt": 0.026, "O": 0.05}, "rms_displacement_by_axis_at_298_K_Å": {"Mg": {"a": 0.118, "b": 0.086, "c": 0.073}, "Pd": {"a": 0.051, "b": 0.053, "c": 0.054}, "Pt": {"a": 0.051, "b": 0.049, "c": 0.062}, "O": {"a": 0.068, "b": 0.068, "c": 0.072}}}, "ground_state": {"method": "r²SCAN", "program": "dft", "energy_above_hull_meV_per_atom": 39, "magnetic_order": "none"}, "notes_on_the_results": {"notes": ["The zone's boundary is listed only where a wave doubles the cell. The softest mode there has 67% of its kinetic energy on Pd and 33% on O. O moves furthest.", "The spectrum has no gap wider than 6 cm⁻¹.", "It's calculated as a metal, without LO–TO splitting, so if the real crystal has a gap, the top of each band of modes may be too low.", "The remaining notes are on the crystal's structure and ground state.", "In r²SCAN, a gap as narrow as this crystal's is often half the real one, or less.", "Spin–orbit coupling takes the ground state's density of states at the Fermi level from 0.00 to 0.06 per eV per atom."]}, "run_times": {"this_property": ["r²SCAN single point (10 atoms, 576 k-points): 22 s on 4 vCPUs (AMD EPYC).", "r²SCAN single point, 66 runs: from 13 s (10 atoms, 576 k-points) to 80 s (40 atoms, 144 k-points) on 16 vCPUs, summing to 42 min.", "phonopy, phonon spectrum and thermal properties from given force constants (10 atoms): 2 s on 4 vCPUs (AMD EPYC).", "phonopy, phonon density of states from given force constants (10 atoms): 2 s on 4 vCPUs (AMD EPYC).", "phonopy, phonon dispersion from given force constants (10 atoms): 1 s on 4 vCPUs (AMD EPYC).", "Together these used 11 vCPU-hours."]}}